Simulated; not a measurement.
{"formula": "RhIr2Pt", "space_group": "R3m", "property": "Mössbauer parameters", "of": {"nucleus": "193Ir"}, "method": {"name": "r²SCAN", "program": "dft", "known_error": "These runs use's own PAW data, which differ from the ground state's."}, "notes": ["Spin–orbit coupling is left out, which can move the gradients at and beside Ir and Pt. In our tests it moved some heavy elements' by next to nothing, and Bi's in Bi₂Se₃ by over half."], "structure": {"cell": {"a": 2.727, "c": 26.754}, "sites": [["Rh", "3a", 0, 0, 0], ["Ir", "3a", 0, 0, 0.2522], ["Ir", "3a", 0, 0, 0.5044], ["Pt", "3a", 0, 0, 0.7519]], "relaxed_in": "r²SCAN", "starting_structure": "a calculated one from the Alexandria database"}, "values": {"sites": {"Ir1": {"isomer_shift_mm_per_s": 0.26, "quadrupole_splitting_mm_per_s": 0.31, "Vzz_1e21_V_per_m2": 1.99, "asymmetry": 0, "Vzz_axis": "along c"}, "Ir2": {"isomer_shift_mm_per_s": -0.09, "quadrupole_splitting_mm_per_s": 0.59, "Vzz_1e21_V_per_m2": 3.81, "asymmetry": 0, "Vzz_axis": "along c"}}, "mean_isomer_shift_mm_per_s": 0.09}, "ground_state": {"method": "r²SCAN", "program": "dft", "energy_above_hull_meV_per_atom": 29, "magnetic_order": "none"}, "notes_on_the_results": {"notes": ["The parameters are for atoms at rest. Velocities are for the γ ray of 73 keV. The splitting has the sign of eQVzz, for the ground level's tabulated quadrupole moment Q of +751 mb (Stone, IAEA, INDC(NDS)-0833, 2021). A site's number counts its element's sites in the structure's order.", "By Löwdin's projections in the DFT code, Ir1's d orbitals hold 7.81 electrons, and dxy + dx²−y² − (dxz + dyz)/2 − dz² is +0.05, with z along the axis of Vzz; Ir2's d orbitals hold 7.87 electrons, and dxy + dx²−y² − (dxz + dyz)/2 − dz² is −0.01, with z along the axis of Vzz. These counts move charge from anions to cations, so they compare only between sites with like neighbours, and to about 0.03 electron. A positive imbalance makes Vzz more positive, but uneven p orbitals, which aren't counted, often outweigh it.", "The isomer shift is against Ir metal, from the density at the nucleus by a straight line that is fitted to the measured shifts of 7 sites. So few sites make the known error itself unsure, and five of them are complex ions, which we calculated in salts of our own choice."]}, "run_times": {"this_property": ["r²SCAN single point with electric field gradients (4 atoms, 21,296 k-points): 2.9 min on 4 vCPUs (Intel Xeon).", "r²SCAN single point with electric field gradients on a coarser k-mesh as a check (4 atoms, 6,912 k-points): 45 s on 4 vCPUs (Intel Xeon).", "r²SCAN single point (4 atoms, 3,456 k-points): 28 s on 4 vCPUs (AMD EPYC).", "Together these used 16 vCPU-minutes."]}}